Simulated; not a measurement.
{"formula": "BaZn2GaSi", "space_group": "I4mm", "property": "orbital make-up of the electronic states", "method": {"name": "r²SCAN, with Löwdin's projections of the states", "program": "our DFT code", "known_error": "In our tests on 61 crystals, our DFT code and VASP agreed within 0.05 eV on a centre and 1 point on a share nine times in ten, but another choice of orbitals often changes a share by 10 to 60% of itself, and typically moves a centre by 0.1 eV, or by 0.3 for an early metal's d and 0.7 for a metal's p."}, "notes": ["Our DFT code projects the states on free atoms' orbitals, made orthogonal by Löwdin's method, and our own script averages over energy, so counts and shares are approximate.", "A shell's centre is the mean energy of the middle 80% of its filled states, over all its element's atoms, and its marks are the means around their 10% and 90% points. Its count includes its share of the bonds, so a formally empty shell has one too.", "In our tests against measurement (in arXiv:1505.05245 and arXiv:2007.11150), r²SCAN put the d states of Zn and Cd 1.6 to 3.2 eV too high.", "Energies are from the Fermi level, and states are counted down to −17 eV. A shell may have gaps between its marks, so its centre is a mean and needn't be a level. Weight in a distant band can pull a mark far out, and the centre too.", "Densities of states are of both spins, and are converged to about 5%, except beside narrow peaks and in dips. Those at the Fermi level are averaged over about 0.1 eV, so beside a steep edge they take in its tail.", "The rest of the states lies in shells that aren't named, such as most elements' outer s, or in no orbital, as between the atoms. Most metals' empty p shells aren't projected on, so their neighbours' counts and shares take in part of that weight.", "The empty d shell of Ba is projected on for the shares, and not for the counts.", "The d shell of Ba is wide enough to take in part of the neighbours' states, so its weight at the Fermi level can be too high.", "These states are calculated without spin–orbit coupling, which would split Ba 5p."], "structure": {"cell": {"a": 4.441, "c": 10.687}, "sites": [["Ba", "2a", 0, 0, 0], ["Zn", "4b", 0, 0.5, 0.2489], ["Ga", "2a", 0, 0, 0.3805], ["Si", "2a", 0, 0, 0.6217]], "relaxed_in": "r²SCAN", "starting_structure": "a calculated one from the Open Quantum Materials Database"}, "values": {"filled_shells": {"Ba 5p": {"electrons_per_atom": 6.0, "centre_eV": -13.25, "lower_mark_eV": -13.5, "upper_mark_eV": -11.8}, "Zn 3d": {"electrons_per_atom": 10.0, "centre_eV": -7.38, "lower_mark_eV": -7.7, "upper_mark_eV": -7.1}, "Ga 4s": {"electrons_per_atom": 1.5, "centre_eV": -6.26, "lower_mark_eV": -8.8, "upper_mark_eV": -2.3}, "Ga 4p": {"electrons_per_atom": 3.1, "centre_eV": -2.4, "lower_mark_eV": -7.7, "upper_mark_eV": -0.4}, "Si 3p": {"electrons_per_atom": 3.8, "centre_eV": -2.57, "lower_mark_eV": -6.3, "upper_mark_eV": -0.7}}, "states_at_the_fermi_level_per_eV_per_atom": 0.31, "mean_states_per_eV_per_atom_in_ranges_from_the_fermi_level": {"−1.5 to 0 eV": 0.46, "−0.3 to 0 eV": 0.38, "0 to 0.3 eV": 0.26, "0 to 1.5 eV": 0.25}, "shares_at_the_fermi_level_percent": {"Ga 4p": 34, "Ba 5d": 25, "Si 3p": 21, "Zn 3d": 2, "Ga 4s": 2, "the rest": 17}, "states_at_the_fermi_level_per_eV_per_atom_of_its_element": {"Ba 5d": 0.39, "Zn 3d": 0.013, "Ga 4s": 0.024, "Ga 4p": 0.53, "Si 3p": 0.33}}, "ground_state": {"method": "r²SCAN", "program": "our DFT code", "energy_above_hull_meV_per_atom": 23, "magnetic_order": "none"}, "notes_on_the_results": {"notes": ["Within 1.5 eV of the Fermi level the density of states, per eV and atom and averaged over about 0.1 eV, is highest (0.66) at −1.40 eV. It stays above half of that from −2.33 to −0.03 eV, which reaches beyond those 1.5 eV. Within 1.5 eV of the Fermi level it is lowest (0.17) at +1.00 eV."]}, "run_times": {"this_property": ["Our DFT code, r²SCAN single point with density of states, 2 runs (5 atoms, 9×9×9 k-mesh, 16×16×16 k-mesh for the density of states): 43 to 51 s each on 4 vCPUs (AMD EPYC).", "Of these, the runs added for the analysis of the shells (methods run: r²SCAN) used 3.4 vCPU-minutes.", "Of these, the runs added for the analysis of the Fermi level (methods run: r²SCAN) used 2.9 vCPU-minutes.", "A calculation may also rest on runs that weren't added for it."]}}